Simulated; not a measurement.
{"material": "amorphous SiO₂/largely crystalline HfO₂ with an oxide layer of 75% Ta and 25% Pr", "family": "dipole layers between amorphous silica and largely crystalline hafnia", "design": {"dopant": "Pr", "codopant": "Ta", "share": 75}, "added_cations_1e14_per_cm2": {"Pr": 1.81, "Ta": 5.44}, "method": "Learned potentials made this structure. NEP89 quenched the two films, and PET-MAD relaxed them, and then, with every mass set to 25 u, melted the middle of the stack at 5000 K, held it at 3200 K for 4.5 ps, cooled it to 1400 K in 9 ps and then to 100 K, and relaxed it. r²SCAN in our DFT code at 500 eV (PAW, Γ point, dipole correction) then relaxed it for up to 12 steps, towards 0.12 eV/Å. Atoms tagged 0 stayed where the potentials put them, and those tagged 2 moved as one body. The undoped stacks' and crystalline oxides' values were calculated beforehand in our DFT code, with the same PAW files. A threshold shift is the vacuum step of a blank, which is the same stack with a layer of HfO₂, less this stack's. The learned potential is poor for open 4f shells, so it melted La in place of Pr, and only the DFT relaxation tells the two apart. There Pr is trivalent, with its 4f electrons held in the core, so their levels are left out of the gap.", "check_against_measurements": "This method missed its check: for six elements, differences between mean shifts were 0.32 V off, where 0.25 was allowed and predicting no change gives 0.44. That supports a large change's direction, and not its size. The other quantities are unchecked. No measured shift was compared for Pr.", "limits": "There is no silicon channel, gate metal or fixed charge, and the layer was put at the interface by hand. The potentials have no explicit long-range electrostatics. PET-MAD's energies favour large dipoles more than r²SCAN's do, so it probably exaggerates differences between layers. The slab's free faces can set its gap. The melt's height is fixed by an assumed volume for each oxide, which the added thickness mostly repeats.", "note": "This is one small glass. Its step scatters from glass to glass by 0.6 to 1.2 V, depending on the layer, so only the mean of many is a prediction. A state's shares are as our DFT code divides it among the atoms, and another division would give other shares.", "caution": "Some of these results are doubtful; see the notes after them.", "zero_of_the_shifts": "The blank only adds HfO₂ to HfO₂, which should shift nothing, yet its vacuum step lies 0.26 ± 0.05 V from that of the stack with no layer, for an unknown cause. So the zero of these shifts is unsure by about that much, and those from the blank were mostly more negative than the measured ones. This layer's mean shift is negative from the blank and positive from the stack with no layer, so the calculation doesn't show which way it moves a threshold.", "threshold_shift_of_all_cells_V": {"mean": -0.26, "standard_error": 0.074, "cells": 127, "mean_from_the_stack_with_no_layer": 0.009}, "r2SCAN": {"vacuum_step_hafnia_less_silica_eV": -1.583, "slab_gap_eV": 4.254, "highest_filled_state_shares": {"O": 0.95, "Si": 0.02, "Hf": 0.01, "Pr": 0.01, "Ta": 0.01}, "lowest_empty_state_shares": {"O": 0.38, "Si": 0.01, "Hf": 0.14, "Pr": 0.01, "Ta": 0.46}, "threshold_shift_V": 0.039, "largest_force_left_eV_per_angstrom": 0.07, "dopants": {"Pr": {"effective_coordination_number": 5.15, "oxygen_bond_angstrom": 2.416, "share_of_its_oxygens_on_Si": 0.33, "share_of_its_oxygens_on_Hf": 0.5}, "Ta": {"effective_coordination_number": 4.92, "oxygen_bond_angstrom": 1.926, "share_of_its_oxygens_on_Si": 0.45, "share_of_its_oxygens_on_Hf": 0.48}}, "Si_O_Si_bridges": 40, "oxygens_on_one_Si": 16, "O_O_bonds": 0}, "structure_from_the_learned_potentials": {"cell_angstrom": [10.5, 10.5, 30.0], "elements": "O Si Si Si O O O Si O O O O O O O Si O O Si Si O O Si O O Si O O Si O Si O Si O Si O O O Si O O O O O Si Si O O O Si O O O O Si O O Si O O O O O Si O Si O Si Si Si O O O O O Hf O Hf O O Hf Hf Hf Hf Hf O O O Hf O O O O Hf O Hf O O O O O O O O O O O O O Hf O Hf Hf O Hf Hf O O O O Hf Hf O O O Hf O O Hf O Hf Hf Hf O O O Hf O O O O Hf O O O O O O Pr O O Pr Ta O O O Ta O O O Ta O O Ta Ta O O Ta O O", "tags": "11101010011010101100010010001110100001111110111101101010100001010011101011112111111121212122222122121222122212212221111121112221112222112212212111111111111111111111111111", "positions_angstrom": [[1.598, 9.257, 11.891], [5.727, 9.682, 10.245], [0.367, 9.986, 11.183], [6.634, 8.382, 7.705], [0.011, 7.966, 15.293], [3.826, 2.789, 9.02], [6.226, 2.409, 10.355], [9.465, 2.589, 8.473], [0.504, 2.255, 8.009], [6.683, 10.303, 11.378], [9.879, 8.758, 10.656], [0.215, 10.23, 7.966], [4.778, 8.475, 10.769], [9.564, 5.928, 6.286], [4.753, 0.375, 9.75], [0.152, 10.073, 6.331], [7.738, 4.3, 11.273], [4.117, 2.034, 14.51], [8.408, 1.641, 6.036], [4.251, 2.934, 7.48], [5.741, 6.997, 7.707], [1.025, 0.597, 10.152], [5.97, 5.375, 7.628], [7.142, 5.053, 6.564], [5.797, 6.093, 11.294], [5.689, 0.572, 6.298], [8.088, 7.968, 7.162], [10.138, 7.206, 8.596], [7.698, 2.7, 10.983], [10.284, 6.108, 11.269], [7.029, 5.494, 10.429], [8.391, 1.663, 7.671], [3.353, 2.434, 13.124], [6.766, 9.087, 9.147], [2.854, 0.858, 6.344], [1.548, 0.157, 5.672], [4.211, 0.313, 5.628], [10.084, 0.486, 12.235], [9.65, 7.197, 10.18], [3.815, 10.022, 15.336], [3.255, 4.044, 13.089], [5.657, 0.872, 16.566], [7.702, 7.184, 14.545], [4.683, 4.481, 7.181], [7.147, 0.405, 12.786], [0.126, 5.253, 12.662], [3.11, 7.385, 15.545], [8.986, 2.362, 10.026], [3.076, 2.492, 6.419], [5.596, 4.795, 16.206], [8.077, 6.706, 10.134], [6.43, 4.784, 9.064], [7.831, 1.854, 12.404], [9.149, 4.119, 8.076], [5.067, 7.387, 11.933], [2.651, 0.53, 7.954], [1.436, 6.014, 13.265], [9.586, 7.378, 7.062], [9.504, 0.503, 5.638], [8.792, 3.213, 5.637], [6.974, 1.133, 5.447], [3.971, 2.021, 11.668], [6.045, 9.573, 6.792], [4.672, 1.94, 10.191], [5.433, 1.809, 7.335], [8.686, 4.574, 6.582], [5.914, 0.582, 13.809], [4.928, 0.741, 15.112], [7.011, 8.567, 14.12], [1.196, 0.878, 8.588], [7.045, 4.177, 16.048], [10.424, 8.464, 6.165], [8.475, 3.279, 20.844], [1.523, 2.656, 20.819], [0.23, 0.204, 14.875], [8.695, 6.989, 18.734], [10.274, 1.375, 22.737], [3.205, 4.068, 20.441], [5.02, 8.034, 20.777], [7.052, 8.302, 18.852], [5.038, 1.451, 19.107], [10.351, 3.913, 20.428], [10.262, 9.478, 20.379], [6.972, 9.579, 20.513], [6.774, 5.154, 24.126], [10.02, 5.666, 19.548], [5.025, 9.106, 24.49], [5.041, 0.092, 20.639], [5.025, 7.738, 23.02], [1.616, 5.258, 20.869], [3.269, 3.903, 22.54], [6.773, 6.622, 22.731], [10.277, 3.903, 22.543], [10.273, 5.152, 24.129], [3.272, 1.374, 22.735], [10.152, 9.77, 16.592], [5.021, 3.856, 24.491], [1.526, 9.102, 24.492], [10.426, 2.84, 18.764], [10.273, 6.622, 22.736], [4.537, 3.624, 16.736], [1.526, 3.856, 24.503], [1.523, 1.045, 24.552], [8.523, 1.049, 24.551], [3.111, 7.766, 18.723], [8.52, 6.3, 24.55], [6.781, 3.901, 22.543], [5.025, 1.047, 24.544], [6.508, 2.913, 18.775], [5.024, 2.488, 23.019], [6.781, 9.151, 22.537], [1.475, 1.418, 18.964], [1.523, 7.737, 23.017], [1.522, 6.299, 24.55], [8.524, 7.739, 23.018], [1.389, 6.642, 19.424], [4.752, 5.295, 20.11], [8.614, 8.003, 20.804], [4.915, 5.332, 14.82], [1.603, 7.994, 20.896], [10.274, 10.399, 24.123], [3.329, 9.374, 20.347], [1.552, 10.499, 20.526], [5.11, 8.782, 17.664], [3.275, 6.623, 22.735], [6.776, 10.402, 24.122], [10.276, 9.152, 22.536], [4.986, 2.766, 20.873], [6.635, 4.059, 20.358], [7.159, 5.817, 19.47], [1.523, 2.49, 23.026], [8.526, 2.492, 23.024], [3.273, 10.399, 24.122], [8.529, 3.857, 24.501], [6.71, 0.265, 18.782], [10.47, 8.054, 18.819], [3.272, 5.151, 24.127], [6.777, 1.373, 22.732], [10.476, 0.122, 18.446], [5.025, 6.299, 24.553], [8.527, 9.106, 24.493], [5.367, 6.937, 19.009], [3.273, 9.151, 22.535], [2.222, 4.748, 15.578], [3.762, 6.969, 12.771], [3.346, 0.145, 18.68], [3.318, 2.707, 18.912], [9.57, 2.56, 14.942], [1.82, 9.082, 14.009], [1.659, 9.356, 16.807], [8.645, 0.086, 20.662], [8.473, 2.771, 17.05], [0.014, 1.842, 13.553], [9.62, 5.492, 13.956], [0.157, 3.614, 12.567], [9.156, 5.784, 17.049], [3.377, 8.71, 16.821], [8.362, 0.369, 16.635], [1.784, 2.141, 16.976], [1.918, 1.704, 13.367], [6.935, 9.665, 17.19], [8.549, 8.369, 16.947], [6.327, 9.076, 15.468], [3.178, 5.644, 14.086], [9.25, 6.621, 15.382], [8.016, 9.724, 13.535], [5.432, 6.011, 17.27], [2.706, 3.732, 17.071], [5.981, 8.173, 12.986], [2.335, 5.023, 18.449]]}, "structure_after_r2SCAN": {"cell_angstrom": [10.5, 10.5, 30.0], "elements": "O Si Si Si O O O Si O O O O O O O Si O O Si Si O O Si O O Si O O Si O Si O Si O Si O O O Si O O O O O Si Si O O O Si O O O O Si O O Si O O O O O Si O Si O Si Si Si O O O O O Hf O Hf O O Hf Hf Hf Hf Hf O O O Hf O O O O Hf O Hf O O O O O O O O O O O O O Hf O Hf Hf O Hf Hf O O O O Hf Hf O O O Hf O O Hf O Hf Hf Hf O O O Hf O O O O Hf O O O O O O Pr O O Pr Ta O O O Ta O O O Ta O O Ta Ta O O Ta O O", "tags": "11101010011010101100010010001110100001111110111101101010100001010011101011112111111121212122222122121222122212212221111121112221112222112212212111111111111111111111111111", "positions_angstrom": [[1.594, 9.197, 11.8], [5.761, 9.756, 10.204], [0.38, 9.967, 11.141], [6.634, 8.382, 7.705], [0.3, 7.989, 15.082], [3.826, 2.789, 9.02], [6.298, 2.449, 10.272], [9.465, 2.589, 8.473], [0.504, 2.255, 8.009], [6.734, 10.4, 11.302], [9.833, 8.786, 10.633], [0.215, 10.23, 7.966], [4.78, 8.592, 10.742], [9.564, 5.928, 6.286], [4.808, 0.421, 9.648], [0.152, 10.073, 6.331], [7.735, 4.357, 11.271], [4.296, 2.169, 14.445], [8.408, 1.641, 6.036], [4.251, 2.934, 7.48], [5.741, 6.997, 7.707], [1.057, 0.596, 10.142], [5.97, 5.375, 7.628], [7.142, 5.053, 6.564], [5.751, 6.146, 11.22], [5.689, 0.572, 6.298], [8.088, 7.968, 7.162], [10.138, 7.206, 8.596], [7.737, 2.767, 10.949], [10.343, 6.124, 11.177], [7.017, 5.531, 10.412], [8.391, 1.663, 7.671], [3.538, 2.519, 13.04], [6.766, 9.087, 9.147], [2.854, 0.858, 6.344], [1.548, 0.157, 5.672], [4.211, 0.313, 5.628], [10.136, 0.528, 12.161], [9.646, 7.22, 10.16], [4.047, 10.117, 15.174], [3.51, 4.12, 12.916], [5.876, 0.996, 16.446], [7.961, 7.237, 14.328], [4.683, 4.481, 7.181], [7.277, 0.472, 12.689], [0.293, 5.251, 12.508], [3.371, 7.437, 15.38], [9.029, 2.4, 10.025], [3.076, 2.492, 6.419], [5.932, 5.012, 15.921], [8.071, 6.736, 10.136], [6.43, 4.784, 9.064], [7.92, 1.933, 12.354], [9.149, 4.119, 8.076], [5.128, 7.491, 11.86], [2.651, 0.53, 7.954], [1.651, 5.962, 13.04], [9.586, 7.378, 7.062], [9.504, 0.503, 5.638], [8.792, 3.213, 5.637], [6.974, 1.133, 5.447], [4.128, 1.984, 11.632], [6.045, 9.573, 6.792], [4.751, 1.964, 10.132], [5.433, 1.809, 7.335], [8.686, 4.574, 6.582], [6.078, 0.666, 13.735], [5.107, 0.869, 15.012], [7.206, 8.592, 13.962], [1.196, 0.878, 8.588], [7.398, 4.419, 15.802], [10.424, 8.464, 6.165], [8.823, 3.41, 20.56], [1.87, 2.804, 20.524], [0.498, 0.232, 14.716], [9.028, 7.106, 18.509], [10.637, 1.541, 22.455], [3.554, 4.204, 20.164], [5.374, 8.179, 20.521], [7.393, 8.437, 18.611], [5.382, 1.558, 18.783], [10.692, 4.045, 20.146], [10.615, 9.621, 20.107], [7.323, 9.738, 20.25], [7.137, 5.32, 23.843], [10.349, 5.824, 19.362], [5.388, 9.272, 24.208], [5.369, 0.238, 20.35], [5.388, 7.904, 22.737], [1.98, 5.41, 20.625], [3.632, 4.069, 22.257], [7.136, 6.788, 22.449], [10.64, 4.069, 22.26], [10.636, 5.318, 23.846], [3.634, 1.54, 22.452], [10.448, 9.808, 16.405], [5.384, 4.022, 24.208], [1.889, 9.268, 24.209], [10.742, 2.995, 18.463], [10.636, 6.788, 22.453], [4.893, 3.854, 16.521], [1.888, 4.022, 24.22], [1.886, 1.211, 24.27], [8.886, 1.215, 24.269], [3.444, 7.848, 18.496], [8.883, 6.466, 24.267], [7.144, 4.067, 22.26], [5.388, 1.213, 24.262], [6.856, 3.048, 18.488], [5.387, 2.654, 22.736], [7.144, 9.317, 22.254], [1.8, 1.544, 18.695], [1.886, 7.903, 22.734], [1.885, 6.465, 24.267], [8.887, 7.905, 22.735], [1.714, 6.764, 19.182], [5.096, 5.42, 19.818], [8.971, 8.15, 20.53], [5.189, 5.466, 14.535], [1.933, 8.15, 20.62], [10.636, 10.565, 23.84], [3.674, 9.524, 20.081], [1.897, 10.649, 20.274], [5.389, 8.965, 17.55], [3.638, 6.789, 22.453], [7.139, 10.568, 23.839], [10.639, 9.318, 22.253], [5.342, 2.907, 20.59], [6.969, 4.18, 20.08], [7.487, 5.945, 19.218], [1.886, 2.656, 22.744], [8.888, 2.658, 22.742], [3.636, 10.565, 23.839], [8.892, 4.023, 24.218], [7.087, 0.41, 18.549], [10.797, 8.195, 18.52], [3.635, 5.317, 23.844], [7.14, 1.539, 22.449], [10.796, 0.26, 18.209], [5.388, 6.465, 24.27], [8.89, 9.272, 24.21], [5.71, 7.072, 18.764], [3.636, 9.317, 22.252], [2.466, 4.87, 15.409], [3.814, 7.224, 12.742], [3.639, 0.28, 18.418], [3.678, 2.835, 18.64], [9.766, 2.596, 14.777], [2.108, 9.111, 13.892], [1.958, 9.397, 16.618], [9.002, 0.226, 20.416], [8.751, 2.878, 16.855], [0.202, 1.881, 13.4], [9.85, 5.497, 13.837], [0.31, 3.619, 12.376], [9.502, 5.855, 16.889], [3.677, 8.766, 16.643], [8.654, 0.44, 16.425], [2.161, 2.222, 16.724], [2.106, 1.791, 13.264], [7.237, 9.746, 16.978], [8.819, 8.426, 16.689], [6.532, 9.095, 15.324], [3.38, 5.718, 13.921], [9.496, 6.68, 15.213], [8.163, 9.785, 13.388], [5.787, 6.264, 16.96], [3.057, 3.83, 16.853], [6.158, 8.209, 12.847], [2.64, 5.125, 18.213]]}, "notes_on_the_results": {"known_limit": "Where our DFT code holds a lanthanide's 4f shell in the core, it uses pslibrary's PAW files with an added f projector. That projector was set by agreement with VASP, so a repeat in VASP isn't wholly independent. "}, "run_times": ["melt and quench of 2 cells with the learned potential PET-MAD, 64 runs (170 atoms): 3,091 to 5,997 s each on 4 vCPUs (AMD EPYC, Intel Xeon).", "r²SCAN relaxation in our DFT code, 128 runs (170 atoms): 136 to 836 s each on 16 vCPUs (AMD EPYC, Intel Xeon).", "HSE06 single point in our DFT code, 4 runs (170 atoms): 491 to 578 s each on 16 vCPUs (AMD EPYC)."]}